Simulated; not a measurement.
{"formula": "HgZn3(CO3)4", "space_group": "R32", "property": "band gap", "method": {"name": "HSE06, without phonons or spin–orbit coupling, but for the values that name the coupling", "program": "dft", "known_error": "In our tests on 31 oxides and halides of Zn, Cd, Ga, In, Ge, Sn or Sb, HSE06's gap was nearly always narrower than the measured one, by 0.55 eV on average."}, "notes": ["The change that spin–orbit coupling makes to the gap is from HSE06 made self-consistent with it.", "Coordinates of k are in the reciprocal axes of the conventional cell."], "values": {"band_gap_eV": 3.98, "gap_type": "indirect", "valence_top_at": "zone-boundary point k = (0, 1, 0.5)", "conduction_bottom_at": "Γ", "least_direct_gap_eV": 4.54, "least_direct_gap_at": "Γ", "band_gap_with_spin_orbit_eV": 3.98, "least_direct_gap_with_spin_orbit_eV": 4.54}, "structure": {"cell": {"a": 9.553, "c": 7.767}, "sites": [["Hg", "3a", 0, 0, 0], ["Zn", "9d", 0.5384, 0, 0], ["C", "3b", 0, 0, 0.5], ["C", "9e", 0.46, 0, 0.5], ["O", "9e", 0.5939, 0, 0.5], ["O", "9e", 0.8654, 0, 0.5], ["O", "18f", 0.0072, 0.2061, 0.1802]], "relaxed_in": "r²SCAN", "starting_structure": "a calculated one from the Alexandria database"}, "ground_state": {"method": "r²SCAN", "program": "dft", "energy_above_hull_meV_per_atom": 14, "band_gap_eV": 2.58, "band_gap_with_spin_orbit_eV": 2.58, "magnetic_order": "none"}, "run_times": {"this_property": ["HSE06 single point with band energies, 2 runs (20 atoms): 11 s (3×3×3 k-mesh, bands at 1 k-point) and 39 s (54 k-points, bands at 2 k-points) on 16 vCPUs (Intel Xeon).", "HSE06+SOC single point with band energies (20 atoms, 3×3×3 k-mesh, bands at 1 k-point): 2.9 min on 16 vCPUs (Intel Xeon).", "Together these used 59 vCPU-minutes."]}}